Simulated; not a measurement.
{"material": "amorphous Sb₃₉Ge₂₂Se₃₉", "nominal_atomic_percent": {"Ge": 22.0, "Sb": 39.0, "Se": 39.0}, "how_its_cells_were_made": "A learned potential (a NEP) cooled 6 melts of about 100 atoms (starting temperature 1200 K) at 0.7 K/ps, under 0.3 GPa, and another, PET-MAD, annealed them. VASP, in r²SCAN+rVV10 without spin, then relaxed each glass's atoms and volume at 0 K. The melts were cooled under a load, which was chosen to bring six trial glasses near their measured densities. So fast a quench leaves more disorder than a real glass has, and the composition may really crystallise or unmix.", "cell": "Number 5 of 6. One cell's values scatter about the glass's.", "atoms_in_the_cell": {"Ge": 22, "Sb": 38, "Se": 38}, "structure": {"method": "A learned potential's quench, last relaxed in r²SCAN+rVV10 by our DFT code.", "cubic_cell_side_angstrom": 14.249, "positions_angstrom": {"Ge": [[0.84, 10.54, 1.63], [6.92, 8.42, 9.88], [0.2, 8.59, 7.03], [10.6, 12.47, 6.77], [11.89, 1.31, 6.17], [2.36, 3.35, 2.73], [13.31, 13.22, 1.67], [0.61, 2.57, 6.28], [4.51, 8.43, 13.78], [3.78, 5.77, 4.55], [6.76, 9.9, 7.06], [13.63, 1.59, 2.02], [5.53, 0.17, 3.85], [9.96, 12.8, 14.1], [9.38, 1.34, 3.43], [4.98, 3.5, 2.89], [0.63, 4.64, 13.51], [12.31, 9.68, 10.12], [2.74, 0.22, 11.04], [2.26, 9.31, 9.78], [0.72, 12.26, 9.12], [4.36, 11.95, 1.58]], "Sb": [[5.96, 8.13, 3.37], [12.22, 4.84, 13.39], [3.83, 6.92, 7.87], [7.82, 8.08, 1.15], [12.0, 10.48, 1.68], [6.07, 0.47, 10.28], [8.49, 2.02, 10.43], [10.73, 13.38, 10.74], [9.44, 2.28, 0.88], [3.68, 13.94, 7.29], [2.7, 13.94, 0.9], [6.37, 2.68, 12.24], [12.13, 5.51, 9.52], [7.18, 5.75, 4.48], [11.79, 3.65, 1.85], [7.25, 10.37, 4.48], [1.69, 6.74, 0.56], [9.39, 6.1, 9.76], [7.45, 1.39, 6.57], [14.22, 8.29, 4.35], [6.63, 11.14, 0.21], [7.73, 4.07, 8.59], [8.14, 12.05, 10.41], [5.38, 4.57, 10.27], [8.78, 5.65, 12.54], [10.4, 8.17, 2.5], [11.88, 3.1, 11.07], [12.77, 10.8, 4.5], [7.74, 5.21, 1.65], [6.18, 6.8, 11.91], [9.75, 6.49, 5.73], [9.39, 9.38, 10.45], [12.09, 6.21, 3.88], [9.86, 9.25, 5.08], [10.17, 8.12, 12.95], [0.29, 2.58, 10.04], [12.69, 7.34, 11.69], [3.76, 1.91, 9.19]], "Se": [[7.1, 7.54, 7.59], [11.39, 11.58, 12.62], [5.42, 10.19, 9.03], [0.41, 0.43, 11.51], [1.69, 4.3, 11.39], [4.74, 1.71, 5.47], [12.23, 8.78, 7.8], [7.72, 13.28, 13.32], [1.27, 2.63, 0.56], [8.95, 3.09, 4.93], [6.11, 13.17, 7.42], [2.48, 7.88, 12.52], [4.07, 0.22, 13.01], [1.66, 10.49, 7.43], [3.22, 12.44, 9.82], [11.99, 12.15, 8.84], [5.28, 4.87, 0.82], [4.44, 12.36, 3.98], [9.66, 11.79, 1.95], [1.19, 7.12, 8.7], [13.52, 7.43, 0.96], [10.03, 0.59, 7.62], [1.42, 5.35, 3.61], [8.81, 11.08, 7.93], [1.09, 1.6, 3.88], [0.76, 12.44, 14.15], [7.88, 13.91, 4.5], [11.46, 0.24, 4.04], [3.21, 9.86, 1.79], [13.87, 0.33, 6.96], [11.16, 0.6, 14.09], [0.62, 12.26, 3.5], [5.07, 10.52, 12.52], [12.54, 3.55, 6.11], [0.35, 10.49, 10.89], [5.5, 1.2, 1.76], [3.62, 4.64, 6.78], [3.55, 8.07, 5.56]]}}, "density": {"method": "The volume that VASP's r²SCAN+rVV10 gave after the learned potential's quench.", "known_error": "It was about 4% under the measured density in 32 chalcogenide glasses and films.", "g_per_cm3": 5.3}, "thermal_conductivity": {"method": "Calculated by the harmonic theory of Allen and Feldman, in r²SCAN+rVV10 without spin, by our plane-wave PAW DFT code. That relaxed the cell's atoms again at its volume, to 0.003 eV/Å, and found its force constants by perturbation theory, at 300 eV and Γ. They were interpolated to 4×4×4 wavevectors. The long-ranged forces of the Born charges are left out in this cell, where the filled and empty levels at that k-point, which may be a defect's, lie within 0.5 eV, and the levels there are smeared by 0.05 eV. A mode's diffusivity sums its couplings to the others by the heat flux, and we gave that sum's delta function a Gaussian's standard deviation of 0.37 meV, which is four spacings of the lower half of the modes. The modes have Bose–Einstein statistics, and the structure is frozen at every temperature. Anharmonicity, the long free paths of sound waves, any electrons' heat and a film's interfaces are left out.", "known_error": "It usually reads low, and it failed its check on changes. For about 35 chalcogenide glasses and films at room temperature, it gave a median of about 0.75 of the measured value, and 0.6 to 1.15 for eight in ten. Most bulk selenides read about 0.7, as did Ge₂Sb₂Te₅, the best-measured film, while one laboratory's films and two Te-rich glasses mostly read high. It followed the changes among bulk Ge–Ga–Se glasses, but among like tellurides it did worse than assuming none. Other temperatures are unchecked, and many such glasses soften or crystallise below 600 K.", "at_300_k_w_per_m_k": 0.154, "along_x_y_and_z_at_300_k_w_per_m_k": [0.163, 0.162, 0.139], "by_temperature_w_per_m_k": {"100 K": 0.143, "150 K": 0.15, "200 K": 0.152, "250 K": 0.154, "300 K": 0.154, "400 K": 0.155, "500 K": 0.156, "600 K": 0.156}}, "run_times": ["r²SCAN+rVV10 relaxation, perturbation theory and Allen–Feldman sums in our DFT code (98 atoms): 818 s on 16 vCPUs (AMD EPYC)."]}